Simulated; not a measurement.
{"formula": "Mg2ZnIn", "space_group": "Pmmm", "property": "plasma frequency and Fermi velocity", "method": {"name": "r²SCAN", "program": "The DFT code and BoltzTraP2 26.3.1", "known_error": "In our tests on 28 metals, its plasma frequencies missed the measured ones by 13% in the median and were mostly too high, most of all in the magnets Fe and FeSn, at 1.7 and 2.6 times the measured."}, "notes": ["BoltzTraP2 interpolated the bands from 2760 irreducible k-points. The sums over the Fermi surface are at 300 K, without spin–orbit coupling. The plasma frequency is Drude's, unscreened. All electrons are taken to have one mean free path λ, which isn't calculated. Correlations that make electrons heavier are left out."], "caution": "The crystal's structure or ground state is in some doubt; see the notes after the results.", "values": {"plasma_frequency_eV": 8.88, "rms_fermi_velocity_1e5_m_per_s": 13.0, "resistivity_times_mean_free_path_1e-16_ohm_m2": 8.63, "lowest_plasma_frequency_eV": 8.74, "highest_plasma_frequency_eV": 9.1, "resistivity_times_mean_free_path_along_best_axis_1e-16_ohm_m2": 8.09, "resistivity_times_mean_free_path_along_worst_axis_1e-16_ohm_m2": 9.08}, "structure": {"cell": {"a": 3.12, "b": 4.127, "c": 6.249}, "sites": [["Mg", "2q", 0, 0, 0.2342], ["Zn", "1f", 0.5, 0.5, 0], ["In", "1h", 0.5, 0.5, 0.5]], "relaxed_in": "r²SCAN", "starting_structure": "a calculated one from the Alexandria database"}, "ground_state": {"method": "r²SCAN", "program": "dft", "energy_above_hull_meV_per_atom": 75, "magnetic_order": "none"}, "notes_on_the_results": {"notes": ["The plasma frequency is 9.10 eV along b, 8.78 along c and 8.74 along a, with a root mean square of 8.88. On their own k-mesh, these sums have 0.36 states per eV and atom at the Fermi level.", "The resistivity times λ is 8.09 × 10⁻¹⁶ Ω m² along b, 8.79 along c and 9.08 along a, with a harmonic mean of 8.63.", "The remaining notes are on the crystal's structure and ground state.", "The crystal's relaxation began in space group P2/m with 4 atoms in the primitive cell, and ended within 0.03 Å of the higher symmetry of space group Pmmm.", "Started from a learned potential's guess instead, DFT relaxes the crystal into another form, with space group P4/mmm and 20.13 Å³ per atom, which is 20 meV per atom lower.", "Another structure of this formula, one from Alexandria in space group P4/mmm, lies 19 meV per atom below the crystal."]}, "run_times": {"this_property": ["r²SCAN single point with band energies, 5 runs (4 atoms, 560 k-points): from 10 s (bands at 320 k-points) to 16 s (bands at 413 k-points) on 4 vCPUs (Intel Xeon), summing to 59 s.", "r²SCAN single point with band energies, 2 runs (4 atoms, 560 k-points): 7 s (bands at 1,034 k-points) and 16 s (bands at 2,760 k-points) on 16 vCPUs (Intel Xeon).", "BoltzTraP2, band interpolation and Boltzmann transport, 4 runs (4 atoms, 5 bands): from 7 s (162 irreducible k-points) to 44 s (2,760 irreducible k-points) on 4 vCPUs (AMD EPYC), summing to 68 s.", "Together these used 15 vCPU-minutes."]}}